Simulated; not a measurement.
{"formula": "K4Ta2S11", "space_group": "P-1", "property": "refractive index and optical absorption", "method": {"name": "r²SCAN+rVV10 by independent particles, moved to HSE06's gap, without excitons, local fields, phonons or spin–orbit coupling", "program": "dft", "known_error": "In our tests on 54 crystals with direct gaps over 1.2 eV, it missed the refractive index measured below the gap by 3% on average, while Abbe numbers were about a quarter too high, and absorption near the edge was often only half the measured."}, "notes": ["The onsets share the error of HSE06's gap. In our tests on 150 semiconductors to which it gave 1 to 4 eV, HSE06 missed the measured gap by 0.3 eV on average, and was up to about 1 eV too narrow in ionic ones.", "Coordinates of k are in the reciprocal axes of the conventional cell.", "The remaining notes are on the crystal's structure and ground state.", "The gap in r²SCAN+rVV10 is typically 20 to 30% too narrow, by our tests."], "structure": {"cell": {"a": 7.424, "b": 11.392, "c": 11.392, "alpha": 68.21, "beta": 86.92, "gamma": 82.06}, "sites": [["K", "2i", 0.0344, 0.2987, 0.1782], ["K", "2i", 0.2384, 0.8628, 0.5081], ["K", "2i", 0.2535, 0.828, 0.0678], ["K", "2i", 0.2952, 0.4611, 0.3887], ["Ta", "2i", 0.1585, 0.3618, 0.806], ["Ta", "2i", 0.251, 0.1342, 0.6646], ["S", "2i", 0.0129, 0.3157, 0.6369], ["S", "2i", -0.0071, 0.9995, 0.253], ["S", "2i", 0.1023, 0.5759, 0.1108], ["S", "2i", 0.173, 0.1269, 0.9138], ["S", "2i", 0.2207, 0.5626, 0.6363], ["S", "2i", 0.2684, 0.8978, 0.7665], ["S", "2i", 0.2803, 0.1569, 0.4594], ["S", "2i", 0.3294, 0.2161, 0.9932], ["S", "2i", 0.3485, 0.5219, 0.8094], ["S", "2i", 0.456, 0.2901, 0.6718], ["S", "2i", 0.4408, 0.9028, 0.2571]], "relaxed_in": "r²SCAN+rVV10", "starting_structure": "a calculated one from the Materials Project"}, "values": {"refractive_index_at_long_wavelengths": 2.22, "electronic_permittivity": 4.95, "refractive_index_at_589_nm": 2.38, "refractive_index_at_589_nm_by_polarisation": {"at 51° from a": 2.31, "at 38° from c": 2.4, "at 38° from b": 2.42}, "birefringence_at_long_wavelengths": 0.09, "birefringence_at_589_nm": 0.107, "abbe_number": null, "onset_of_direct_absorption_at_1_per_μm_eV": 2.7, "onset_above_band_gap_eV": 0.1, "onset_of_direct_absorption_at_10_per_μm_eV": 3.18, "direct_absorption_at_589_nm_per_μm": 0, "efficiency_of_an_ideal_solar_cell_0.5_μm_thick_by_direct_absorption_percent": 8.4}, "ground_state": {"method": "r²SCAN+rVV10", "program": "dft", "energy_above_hull_meV_per_atom": 0, "magnetic_order": "none"}, "notes_on_the_results": {"notes": ["Every transition is moved up by 0.68 eV, which makes the least direct gap 2.63 eV, as in HSE06. The band gap in HSE06 is 2.61 eV, and without phonons nothing is absorbed between the two.", "The transition across r²SCAN+rVV10's least direct gap, at a point near k = (−0.29, 0.24, 0.04), is forbidden or nearly so: its Kane energy 2|p|²/m is under 0.01 eV. The first transition at that point whose mean Kane energy is 1 eV or more lies 1.27 eV higher.", "Some polarisation reaches 1 per μm at 2.68 eV, and at 2.81 eV all of them do, a spread of 0.12 eV. The first polarisation lies at 34° from a and the last at 23° from c, 86° apart.", "Up to 10 eV, the mean ε₂, smoothed, has peaks of 5.8 at 6.2 eV and 5.8 at 8.5 eV.", "The mean index rises by 0.1674 from 656 to 486 nm, for an Abbe number of 8.2, which doesn't count, since the crystal absorbs at or near those wavelengths.", "Sunlight (AM1.5G) offers 5.0 mA/cm² above the band gap of 2.61 eV, of which a film 500 nm thick on a mirror, with no reflection at its front, absorbs 4.0. With only the radiative loss of a perfect absorber with that gap, a film's efficiency would be 8.4%."]}, "run_times": {"this_property": ["HSE06 single point with band energies (34 atoms, 8 k-points, bands at 7 k-points): 63 s on 32 vCPUs (AMD EPYC).", "r²SCAN+rVV10 single point with independent-particle optics, 2 runs (34 atoms, 24 k-points): 49 s (1 k-point for the optics, 80 empty bands) and 21 min (179 empty bands) on 16 vCPUs (AMD EPYC).", "Together these used 6.4 vCPU-hours."]}}